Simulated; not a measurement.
{"formula": "K3AgSe4", "space_group": "Immm", "property": "plasma frequency and Fermi velocity", "method": {"name": "r²SCAN+rVV10", "program": "The DFT code and BoltzTraP2 26.3.1", "known_error": "In our tests on 28 metals, its plasma frequencies missed the measured ones by 13% in the median and were mostly too high, most of all in the magnets Fe and FeSn, at 1.7 and 2.6 times the measured."}, "notes": ["BoltzTraP2 interpolated the bands from 363 irreducible k-points. The sums over the Fermi surface are at 300 K, without spin–orbit coupling. The plasma frequency is Drude's, unscreened. All electrons are taken to have one mean free path λ, which isn't calculated. Correlations that make electrons heavier are left out."], "caution": "Some of these results are doubtful; see the notes after them.", "values": {"plasma_frequency_eV": 2.46, "rms_fermi_velocity_1e5_m_per_s": 3.76, "resistivity_times_mean_free_path_1e-16_ohm_m2": 36.7, "lowest_plasma_frequency_eV": 0.49, "highest_plasma_frequency_eV": 4.17, "resistivity_times_mean_free_path_along_best_axis_1e-16_ohm_m2": 13.4, "resistivity_times_mean_free_path_along_worst_axis_1e-16_ohm_m2": 433}, "structure": {"cell": {"a": 4.966, "b": 5.785, "c": 17.175}, "sites": [["K", "2a", 0, 0, 0], ["K", "4j", 0.5, 0, 0.3015], ["Ag", "2c", 0.5, 0.5, 0], ["Se", "8l", 0, 0.287, 0.3789]], "relaxed_in": "r²SCAN+rVV10", "starting_structure": "a calculated one from the Alexandria database"}, "ground_state": {"method": "r²SCAN+rVV10", "program": "dft", "energy_above_hull_meV_per_atom": 84, "magnetic_order": "none"}, "notes_on_the_results": {"notes": ["The plasma frequency is 4.17 eV along b, 0.71 along c and 0.49 along a, with a root mean square of 2.46. On their own k-mesh, these sums have 0.51 states per eV and atom at the Fermi level.", "The resistivity times λ is 13.4 × 10⁻¹⁶ Ω m² along b, 198 along c and 433 along a, with a harmonic mean of 36.7.", "Its free electrons move almost only along one direction. Such a metal often opens a gap by a Peierls distortion, which needs a larger cell or less symmetry than the relaxation allows."]}, "run_times": {"this_property": ["r²SCAN+rVV10 single point with band energies, 5 runs (8 atoms, 200 k-points): from 6 s (bands at 59 k-points) to 28 s (bands at 320 k-points) on 16 vCPUs, summing to 93 s.", "BoltzTraP2, band interpolation and Boltzmann transport, 3 runs (8 atoms, 3 bands): from 3 s (166 irreducible k-points) to 5 s (363 irreducible k-points) on 4 vCPUs (Intel Xeon), summing to 13 s.", "Together these used 26 vCPU-minutes."]}}